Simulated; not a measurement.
{"formula": "Y2NiSi2", "space_group": "C2/m", "property": "magnetic ground state among collinear orders", "method": {"name": "r²SCAN", "program": "dft", "known_error": "On metals with no moment on V to Ni or in an f shell in our tests, it told rightly whether a magnet has a net moment or is an antiferromagnet in 4 of 7, gave moments to 7 of 18 that have no magnetic order, and made weak magnets' moments several times too large. Its competing phases and elements may have used any of our builds. Put on one zero, their energies agreed within 0.13 meV per atom in nine of ten, but about one magnetic run in fifty ended in another state."}, "notes": ["The moments are spins alone, and a site's is that within a sphere whose radius is about 0.4 of its atom's shortest bond.", "A label such as Y1 counts that element's sites, in the structure's order.", "The polarisation is averaged over about 0.1 eV.", "r²SCAN can give a metal moments that are too large, or that the real one lacks, and can choose the wrong order."], "caution": "Some of these results are doubtful; see the notes after them.", "structure": {"cell": {"a": 10.292, "b": 4.164, "c": 10.05, "beta": 118.63}, "sites": [["Y", "4i", 0.0057, 0, 0.3286], ["Y", "4i", 0.1896, 0, 0.1043], ["Ni", "4i", 0.273, 0, 0.6424], ["Si", "4i", 0.3488, 0, 0.4383], ["Si", "4i", 0.4952, 0, 0.1219]], "relaxed_in": "r²SCAN", "starting_structure": "a calculated one from the Alexandria database"}, "values": {"magnetic_order": "ferromagnetic", "kind_of_order_is_decided_in_this_method": false, "net_moment_μB_per_formula_unit": 0.65, "magnetisation_T": 0.08, "site_moments_μB": {"Y1": 0.06, "Y2": 0.18, "Ni": 0.03}, "spin_polarisation_at_fermi_level_percent": 35, "list_of_orders": [{"order": "parallel spins", "energy_meV_per_magnetic_atom": 0}, {"order": "spins opposed in all of the Y2–Y2 pairs at 7.44 Å", "energy_meV_per_magnetic_atom": 3.3}, {"order": "spins opposed in all of the Y2–Y2 pairs at 7.44 Å (0.2 μB on only half of the Y)", "energy_meV_per_magnetic_atom": 18.3}, {"order": "no moments", "energy_meV_per_magnetic_atom": 63}]}, "ground_state": {"method": "r²SCAN", "program": "dft", "energy_above_hull_meV_per_atom": 21}, "notes_on_the_results": {"notes": ["By their coarse meshes of k-points, the list's energies can be several meV off.", "The magnetic order is undecided, since the lowest states are too close to rank with confidence. One of them has opposed spins and no net moment, and the values are for another.", "This is the lowest state found from 14 collinear starts. The list's distances and energies, per magnetic atom, are from rougher runs with fewer k-points, on the structure relaxed from parallel spins. With the full k-points, and relaxed only where that promised a gain, the best other state lies 3.1 meV per magnetic atom higher. Most of the moment lies outside the spheres of the atoms that count as magnetic, so these energies aren't couplings between those atoms' spins. The atoms that count as magnetic here are half of the Y."]}}